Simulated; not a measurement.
{"formula": "MgMn2I6", "space_group": "C2/m", "property": "effective masses", "method": {"name": "r²SCAN+U+rVV10 without spin–orbit coupling or phonons, as the bare bands' conductivity masses, averaged over each edge's carriers at 300 K", "program": "The DFT code and BoltzTraP2 26.3.1", "known_error": "We have no test on magnets, whose masses depend strongly on the functional and the U."}, "notes": ["A carrier's mass is the harmonic mean over directions.", "The distance to the next band is the least at one k-point, among the states within 0.1 eV of the edge.", "Spin–orbit coupling on its heavy atoms can change the masses markedly.", "The moments are held in their order, which a real crystal may have lost at 300 K. Another order, even of nearly the same energy, can halve or double a heavy mass.", "Values are capped at 50 mₑ. A heavier mass is only rough, and the interpolation's noise can make it far too light.", "These masses can depend strongly on the U, and with the same U two codes differed by a quarter in one of our tests. Real carriers in such a crystal may hop as small polarons, which are left out.", "The remaining notes are on the crystal's structure and ground state.", "In our tests on five chlorides and bromides, the gap in r²SCAN with a U was up to 1.5 eV too narrow.", "With spin–orbit coupling a gap in r²SCAN+U+rVV10 is usually too narrow, so it needn't be nearer the real one than the gap without.", "r²SCAN+U+rVV10 can choose the wrong magnetic order, or give one to a crystal that really has none."], "caution": "The crystal's structure or ground state is in some doubt; see the notes after the results.", "structure": {"cell": {"a": 18.236, "b": 4.148, "c": 8.384, "beta": 104.14}, "sites": [["Mg", "2a", 0, 0, 0], ["Mn", "4i", 0.3334, 0, 0.6667], ["I", "4i", 0.1652, 0, 0.0878], ["I", "4i", 0.1684, 0, 0.5789], ["I", "4i", 0.4984, 0, 0.7541]], "relaxed_in": "r²SCAN+U+rVV10 (U = 1.7 eV on Mn)", "starting_structure": "a calculated one from the Alexandria database"}, "values": {"electron_mass_mₑ": 1.5, "electron_masses_by_direction_mₑ": {"along b": 0.5, "at 4° from the normal to the ab plane": 48, "at 4° from a": "over 50"}, "electron_mass_within_layers_mₑ": 0.99, "electron_density_of_states_mass_mₑ": 3.7, "effective_density_of_conduction_states_at_300_K_per_cm3": 1.8e+20, "distance_to_the_next_conduction_band_of_its_spin_eV": 0.19, "hole_mass_mₑ": 1.2, "hole_masses_by_direction_mₑ": {"along b": 0.42, "along a": 11, "normal to the ab plane": "over 50"}, "hole_mass_within_layers_mₑ": 0.82, "hole_density_of_states_mass_mₑ": 2.9, "effective_density_of_valence_states_at_300_K_per_cm3": 1.2e+20, "distance_to_the_next_valence_band_of_its_spin_eV": 0.04}, "ground_state": {"method": "r²SCAN+U+rVV10", "program": "dft", "energy_above_hull_meV_per_atom": 0, "magnetic_order": "antiferromagnetic"}, "notes_on_the_results": {"notes": ["Electrons: 0.50 mₑ along b, 48.3 at 4° from the normal to the ab plane and over 170 at 4° from a, with a harmonic mean of 1.47. Within the layers the mass runs from 0.50 mₑ along b to 76 at 22° from [101], with a harmonic mean of 0.99, or 0.98 with the heavier counted as 50. Their density-of-states mass, with all bands and valleys, is 3.66 mₑ. At the edge's own wavevector, the next band of its spin lies 0.24 eV higher. Among the states within 0.1 eV of the edge, that vertical distance falls to about 0.19 eV.", "Holes: 0.42 mₑ along b, 11.3 along a and 90 normal to the ab plane, with a harmonic mean of 1.20. Within the layers the mass runs from 0.42 mₑ along b to 21.7 at 22° from [101], with a harmonic mean of 0.82. Their density-of-states mass, with all bands and valleys, is 2.91 mₑ. At the edge's own wavevector, the next band of its spin lies 0.12 eV lower. Among the states within 0.1 eV of the edge, that vertical distance falls to about 0.04 eV.", "The magnetic cell is twice as large as the crystal's primitive cell. That folds the bands, so the next band can be the same one, brought from another wavevector.", "The remaining notes are on the crystal's structure and ground state.", "The ground state's band edges weren't searched for again with spin–orbit coupling, so its gap with that may be too wide."]}, "run_times": {"this_property": ["r²SCAN+U+rVV10 single point with band energies, 7 runs (18 atoms, 75 k-points, spin-polarised): from 22 s (bands at 1 k-point) to 5.0 min (bands at 320 k-points) on 16 vCPUs, summing to 17 min.", "BoltzTraP2, band interpolation and Boltzmann transport (18 atoms, 18 bands, 707 irreducible k-points): 19 s on 4 vCPUs (AMD EPYC).", "Together these used 4.5 vCPU-hours."]}}